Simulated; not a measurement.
{"formula": "BaCeO3", "space_group": "R-3c", "property": "Bader charges", "method": {"name": "r²SCAN, with Bader's analysis of the density", "program": "our DFT code", "known_error": "In our tests on over 100 crystals, our DFT code's and VASP's mean charges of an element differed by 0.01 e in the median, and by about 0.3 e at most, in perchlorates, where our DFT code's match a calculation with all the electrons."}, "notes": ["A Bader charge is not an oxidation state: in a salt it's usually smaller, and in an alloy it also counts how the atoms share the space.", "Our own script averages the atoms' charges, and gives any maximum of the density on a bond between two like atoms of a non-metal or metalloid to those atoms.", "The remaining notes are on the crystal's structure and ground state.", "The gap in r²SCAN is typically 20 to 30% too narrow, by our tests."], "values": {"mean_charges_e": {"Ba": 1.57, "Ce": 2.32, "O": -1.3}, "mean_basin_volumes_Å3": {"Ba": 24.4, "Ce": 15.4, "O": 15.3}}, "structure": {"cell": {"a": 6.273, "c": 15.116}, "sites": [["Ba", "6a", 0, 0, 0.25], ["Ce", "6b", 0, 0, 0], ["O", "18e", 0.4289, 0, 0.25]], "relaxed_in": "r²SCAN", "starting_structure": "a calculated one from the Materials Project"}, "ground_state": {"method": "r²SCAN", "program": "our DFT code", "energy_above_hull_meV_per_atom": 0, "magnetic_order": "none"}, "run_times": {"this_property": ["Our DFT code, r²SCAN single point with Bader charges (10 atoms, 6×6×6 k-mesh): 21 s on 4 vCPUs (AMD EPYC)."]}}